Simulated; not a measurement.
{"formula": "CuNbS3", "space_group": "Pnma", "property": "point defect", "of": {"defect": "S vacancy", "site": ["S", "4c", 0.4157, 0.25, 0.6748]}, "method": {"name": "DD-RSH-CAM supercell at one k-point, with the atoms held where r²SCAN left them after a search in PBEsol, and corrected for its size", "program": "VASP 6.6.1, with our DFT code for the band gap and the permittivities, and pydefect 0.10.1 for the correction", "known_error": "Seven anion vacancies' levels were 0.2 eV from measured ones on average."}, "notes": ["The remaining notes are on the crystal's structure and ground state.", "r²SCAN puts Cu's and Ag's filled d levels too high, so such a compound's gap is typically 0.6 to 1.1 eV too narrow, and can close."], "caution": "Some of these results are doubtful; see the notes after them.", "structure": {"cell": {"a": 9.542, "b": 3.512, "c": 11.926}, "sites": [["Cu", "4c", 0.2287, 0.25, 0.2132], ["Nb", "4c", 0.3944, 0.25, 0.8657], ["S", "4c", 0.277, 0.25, 0.3988], ["S", "4c", 0.4182, 0.25, 0.0986], ["S", "4c", 0.4157, 0.25, 0.6748]], "relaxed_in": "r²SCAN", "starting_structure": "a calculated one from the Open Quantum Materials Database"}, "values": {"host_band_gap_eV": 1.02, "stable_charges": [2, 1, 0], "further_charges_may_be_stable": true, "transition_levels": [{"charges": "+2/+1", "above_valence_band_eV": null, "below_conduction_band_eV": null}, {"charges": "+1/0", "above_valence_band_eV": null, "below_conduction_band_eV": null}]}, "ground_state": {"method": "r²SCAN", "program": "our DFT code", "energy_above_hull_meV_per_atom": 0, "magnetic_order": "none"}, "notes_on_the_results": {"notes": ["Those differ slightly, which adds to the error of any difference between the runs, and can by itself fail a check.", "Charges from +2 to 0 were calculated, in a supercell of 60 atoms whose images lie 9.5 Å apart. There, at one mean-value k-point, away from Γ, VASP relaxed seven defect structures with PBEsol, and then, with r²SCAN, the best at each charge that the defect held. A relaxation stops, often at its first step in the second functional, once it is predicted to gain under 4 meV more in the first or 8 meV in the second, and that gain is counted. One that runs out of steps may have up to 50 meV left. The size correction (after Kumagai and Oba) uses a static permittivity of 9 to 55 by axis, from our DFT code's perturbation theory with r²SCAN. That functional gives this crystal a direct gap of only 0.54 eV, so the permittivity is a rough one, from a coarse k-mesh that avoids the points of high symmetry. Of three sites it is on the one that is lowest at a charge of +2, by 0.60 and 0.76 eV in PBEsol. Its other charges were started only there, and on another site its levels may differ.", "VASP then ran DD-RSH-CAM on two of the defect's structures and on the perfect cell, with the atoms held. Those are the states that were stable in r²SCAN or might become so, and the hybrid hasn't tested any other charge. The valence-band top is the perfect cell's highest level, moved by r²SCAN's step from its k-point to the true top, and the gap of 1.0 eV is DD-RSH-CAM's by our DFT code. DD-RSH-CAM's share of exact exchange falls from 100% at short range to 8% at long range, which is the inverse of the crystal's electronic permittivity, and is half way between at 0.4 Å. Where a band edge is made of d levels whose shell isn't full, DD-RSH-CAM's gap can be far too wide: by 1 to 3 eV in the monoxides from MnO to NiO (Liu et al., 2020, J. Phys.: Condens. Matter 32, 015502). In our tests it is 0.7 eV too wide in TiO₂, whose shell is empty, and in LiCoO₂, whose cobalt has no moment, it is 6.5 eV where HSE06 gives 4.2. In our tests DD-RSH-CAM gives Cu₂O its measured gap, but makes those of CuCl, CuBr and CuI 0.5 to 0.8 eV too wide.", "A carrier is widely spread in the hybrid. In so small a cell its exchange with itself and the size correction then make its level too deep, so that isn't settled.", "As the Fermi level rises through the gap, the defect's charge goes from +2 to +1, then 0. (+2/+1) isn't settled, and came out 0.74 eV above the valence-band top and 0.28 eV below the conduction-band bottom. (+1/0) isn't settled: at a charge of 0, a further electron may well be held like the one before it, but this method can't show by how much. It isn't known whether the defect can turn negative.", "Counting from the valence-band top, the study from r²SCAN's energies, in HSE06's gap of 1.0 eV, has (+2/+1) shallow, about 0.23 eV from the conduction-band bottom by a hydrogen-like model; (+1/0) shallow, about 0.057 eV from the conduction-band bottom by a hydrogen-like model.", "At a charge of +2, its 2 nearest Cu (at first 2.28 Å away) move about 0.5 Å outwards, and its nearest Nb (at first 2.29 Å away) moves about 0.75 Å outwards. At a charge of +1, with one unpaired electron and 72% of the atoms' spin on three Nb, its 2 nearest Cu (at first 2.28 Å away) move about 0.55 Å outwards, and its nearest Nb (at first 2.29 Å away) moves about 0.75 Å outwards.", "At a charge of +1, DD-RSH-CAM leaves a force of 0.9 eV/Å, net of any in the perfect cell, on an atom, so that state might gain up to some tenths of an eV by relaxing. At a charge of +1 a carrier has a wide orbital, which in so small a cell gains up to 0.14 eV too much by exchange with itself, so it may be bound that much less."]}, "run_times": {"this_property": ["Our DFT code, r²SCAN DFPT permittivity and Born charges with their ground state (20 atoms, 96 k-points, 420-point k-mesh for the density and further k-points of its own for the field's response): 3.9 min on 16 vCPUs (Intel Xeon).", "Our DFT code, RPA@r²SCAN dielectric matrix at one q-point with its ground state (20 atoms, 3 k-points, 1,667 empty bands, 150 eV screening cutoff): 33 s on 16 vCPUs (AMD EPYC).", "Our DFT code, DD-RSH-CAM single point (20 atoms, 48 k-points): 74 s on 32 vCPUs (AMD EPYC).", "Our DFT code, DD-RSH-CAM's screened stand-in single point with band energies (20 atoms, 48 k-points, bands at 3 k-points): 5.6 min on 32 vCPUs (Intel Xeon).", "Our DFT code, r²SCAN single point (20 atoms, 24 k-points): 18 s on 4 vCPUs (Intel Xeon).", "Our DFT code, HSE06 single point with band energies (20 atoms, 48 k-points, bands at 3 k-points): 2.5 min on 32 vCPUs (Intel Xeon).", "Our DFT code, r²SCAN single point with band energies (20 atoms, 48 k-points, bands at 4 k-points): 21 s on 4 vCPUs (Intel Xeon).", "Our DFT code, r²SCAN DFPT permittivity and Born charges with their ground state (20 atoms, 24 k-points): 5.8 min on 16 vCPUs (Intel Xeon).", "Our DFT code, r²SCAN DFPT Γ-point phonons with their ground state (20 atoms, 24 k-points): 45 min on 16 vCPUs (Intel Xeon).", "pydefect, finite-size charge corrections, 8 runs: 2 to 4 s each on 4 vCPUs (Intel Xeon), summing to 19 s.", "Its runs, timed or not, include those on the perfect crystal, and the semilocal search for the defect's structures."]}}